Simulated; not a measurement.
{"formula": "HfS3", "space_group": "P2_1/m", "property": "band gap", "method": {"name": "HSE06, without phonons or spin–orbit coupling, but for the values that name the coupling", "program": "dft", "known_error": "In our tests on 150 semiconductors to which it gave 1 to 4 eV, HSE06 missed the measured gap by 0.3 eV on average, and was up to about 1 eV too narrow in ionic ones."}, "notes": ["HSE06's band edges were sought on its k-mesh, at points where the ground state's bands lie at or near their edges, and where its own levels pointed to a narrower gap. So a place that symmetry doesn't fix is usually taken from those bands, and is only rough.", "The change that spin–orbit coupling makes to the gap is from HSE06 made self-consistent with it.", "Coordinates of k are in the reciprocal axes of the conventional cell."], "values": {"band_gap_eV": 1.97, "gap_type": "indirect", "valence_top_at": "near k = (0.2, 0, −0.05)", "conduction_bottom_at": "zone-boundary point k = (0, 0, 0.5)", "least_direct_gap_eV": 2.02, "least_direct_gap_at": "Γ", "band_gap_with_spin_orbit_eV": 1.96, "least_direct_gap_with_spin_orbit_eV": 2.0}, "measured": ["Measured: band gap 1.95 eV.", "Measured: optical gap 2.8 eV (ZrSe3 type, optical absorption).", "Measured on HfS3 (monoclinic ZrSe3-type, P21/m): smallest direct gap 2.3 eV (nanostructure, UV-vis-NIR absorption)."], "structure": {"cell": {"a": 5.104, "b": 3.596, "c": 8.987, "beta": 97.43}, "sites": [["Hf", "2e", 0.2149, 0.25, 0.3453], ["S", "2e", 0.0302, 0.25, 0.8277], ["S", "2e", 0.6233, 0.25, 0.8301], ["S", "2e", 0.7377, 0.25, 0.4466]], "relaxed_in": "r²SCAN+rVV10", "starting_structure": "a calculated one from the Materials Project"}, "ground_state": {"method": "r²SCAN+rVV10", "program": "dft", "energy_above_hull_meV_per_atom": 0, "band_gap_eV": 1.42, "band_gap_with_spin_orbit_eV": 1.42, "magnetic_order": "none"}, "run_times": {"this_property": ["HSE06 single point with band energies, 2 runs (8 atoms): 18 s (30 k-points, bands at 2 k-points) and 1.8 min (96 k-points, bands at 4 k-points) on 16 vCPUs (AMD EPYC).", "HSE06+SOC single point with band energies (8 atoms, 30 k-points, bands at 2 k-points): 80 s on 16 vCPUs (AMD EPYC).", "Together these used 55 vCPU-minutes."]}}